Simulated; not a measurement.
{"formula": "MgSc2S3", "space_group": "P-3m1", "property": "band gap", "method": {"name": "HSE06, without phonons or spin–orbit coupling", "program": "dft", "known_error": "In our tests HSE06 closed several narrow gaps, of up to 0.3 eV, and an optical one of 0.75 eV. A zero can also be false where the real crystal has a lower symmetry."}, "notes": ["The calculation keeps the crystal's symmetry, so it could miss a gap that needs orbitals or charges to order, or atoms to pair."], "values": {"band_gap_eV": 0.0}, "structure": {"cell": {"a": 3.677, "c": 9.085}, "sites": [["Mg", "1a", 0, 0, 0], ["Sc", "2d", "1/3", "2/3", 0.347], ["S", "1b", 0, 0, 0.5], ["S", "2d", "1/3", "2/3", 0.8354]], "relaxed_in": "r²SCAN", "starting_structure": "a calculated one from the Open Quantum Materials Database"}, "ground_state": {"method": "r²SCAN", "program": "dft", "energy_above_hull_meV_per_atom": 23, "band_gap_eV": 0.0, "magnetic_order": "none"}, "run_times": {"this_property": ["HSE06 single point with band energies (6 atoms, 144 k-points, bands at 6 k-points): 15 s on 16 vCPUs (AMD EPYC)."]}}